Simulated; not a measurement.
{"reaction": "[Ru(NH₃)₃(H₂O)₃]³⁺ + NH₃ ⇌ [Ru(NH₃)₄(H₂O)₂]³⁺ + H₂O", "what": "Binding of NH₃, to give Ru(III) with 4 × ammonia, at a net charge of +3", "ligand": {"name": "ammonia", "as_a_neutral_molecule": "NH₃", "SMILES_without_its_movable_protons,_and_with_its_donors_numbered": "[NH3:1]"}, "about": "An equilibrium in water at 25 °C and infinite dilution, of the sort that decides what wet etches, cleans and polishes dissolve and keep in solution. A complex here has one central atom, and is given in its lowest form found, with whatever number of bound waters that has. Ions and ligands are crossed to fill series, so many of these species would really precipitate, polymerise or react further, or form too slowly to be seen, and none of that is considered.", "series": ["Binding of NH₃, to give M(III) with 4 × ammonia, at a net charge of +3", "Binding of L, with a charge of 0, to give Ru(III) with 4 × L, at a net charge of +3", "Binding of NH₃, to give Ru(III) with n × ammonia, at a net charge of +3"], "method": {"solvent": "There are two models of the water, both inside a continuum. The fuller one gives each solute 12 explicit outer waters, beyond any that are bound to its centre. The other has no outer waters. The continuum has no hydrogen bonds, and hydrates small or highly charged ions too weakly, so without outer waters a reaction that neutralises charge is often too favourable by many powers of ten.", "structures": "The learned potential OrbMol-v2, with a cheap continuum and corrections from DFT, searched the number of bound waters, the donors, the protons' places, the shape and the conformation. The lowest forms were then relaxed in B3LYP-D4 by PySCF, in C-PCM water with SMD's radii, with def2-SVP on H to F, def2-TZVP on heavier atoms (less the main groups' f functions), and diffuse functions on N, chalcogens and halogens. They were ranked by their free energy in ωB97M-V, the main method, less 8 kJ/mol for each bound water, which is our estimate of its gain from outer waters. The lowest was given outer waters, as were any close second and any likely form with one or two more bound waters, which may last only among outer ones. The lowest of those was then taken, by that method and the potential's vibrations, or by DFT's own where those were in doubt. It's used in every method. The model with no outer waters uses the form from which that cluster was begun, which needn't be its own lowest. Except under its clusters, a species is described below as it is with no outer waters.", "outer_waters": "The learned potential searched about 250 arrangements of the outer waters on that form, and B3LYP-D4 relaxed the whole of the likeliest cluster in which the solute keeps its protons and ligands. Its vibrations are from one-sided differences of DFT's forces, less the potential's estimate of their anharmonic error. A solute X has the chemical potential of X(H₂O)₁₂, less that of (H₂O)₁₂ at a twelfth of the liquid's concentration. One minimum so stands for the liquid's many arrangements. Bound waters may come off as it relaxes, which leaves more than 12 outer ones, and those further ones are subtracted at water's own chemical potential. The solute's conformation isn't searched again among the waters, so it may keep an inner hydrogen bond that they would really open. A free ligand, or an ion with only water's ligands, usually has the mean of two or three independent searches. Any CCSD(T) value with outer waters is ωB97M-V's, plus what CCSD(T) changes in the reaction without them, in which each proton is for this counted as H₃O⁺ less H₂O. There is none if a species has another form among the waters.", "free_energies": "All methods share the terms for nuclear motion: a rigid rotor with B3LYP-D4's unscaled harmonic vibrations, from differences of its forces, with Grimme's free-rotor entropy for modes under about 100 cm⁻¹. Small imaginary wavenumbers, which waters' nearly free turns often give, count as real. The terms include the spin's multiplicity and the symmetry number, which for a complex and its clusters is that of its donors on the nearest ideal polyhedron, halved if it's chiral and its ligand isn't. A linear complex has the whole molecule's, if that is larger. Other forms, conformers and orbital degeneracy aren't counted. Solutes are at 1 mol/L, and water is the pure liquid.", "energies": "Final energies are single points by PySCF, in the def2-TZVPD basis with density fitting, in SMD's continuum of water at 25 °C, with SMD18's radii for Br and I and at least 2 Å for each metal. Elements past Kr have def2's scalar-relativistic core potentials, and there is no other relativity, no spin–orbit coupling and no counterpoise correction. The second continuum is C-PCM, with 1.2 times the van der Waals radii (1.32 Å for H, and at least 2.4 Å for metals) and no surface tensions. The values in a vacuum are on the same structures. There most ions with two or more negative charges don't bind their last electrons, which only the basis holds in. Open shells are unrestricted. Several fillings of the centre's open shell were tried where its levels lie close.", "water": "With outer waters, a water molecule's chemical potential is the step from (H₂O)₁₂ to (H₂O)₁₃, by the means of about 16 searches of each. Without them, it's that of one molecule in the continuum, at 55.34 mol/L.", "properties": "Charges, spins and Wiberg's bond orders are of ωB97M-V's orbitals in SMD, in intrinsic atomic orbitals that are built on the free atoms' Hartree–Fock orbitals. The frontier levels are that calculation's too, where the lowest empty one is often a diffuse state, and the dipole is about the centre of mass.", "tests": "Of 464 species that were searched again with twice the starts, 13 came out over 14 kJ/mol lower with outer waters, which is 2.5 powers of ten in a constant, and 13 as much higher. The largest fall was 25 kJ/mol. Of 925 searches of outer waters on ions that had several, 1 ended over 25 kJ/mol above their middle one, or the lower of two. Such a stray is left out, but wouldn't be noticed in a complex with a ligand, which nearly always has only one. In 189 reactions with no outer waters, ωB97M-V/def2-QZVPPD was 2.9 kJ/mol from the main method on average (4.2% of their free energies' mean size). In 189 reactions with no outer waters, ωB97M-V by Psi4 was 0.9 kJ/mol from the main method on average (1.3% of their free energies' mean size).", "runs": "The runs below include those on rival forms, whose warnings needn't apply to the forms that are used."}, "results": [{"model": "with 12 outer waters", "equation": "[Ru(NH₃)₃(H₂O)₃]³⁺ + NH₃ ⇌ [Ru(NH₃)₄(H₂O)₂]³⁺ + H₂O", "known_error": "Against 553 binding constants that were measured, or follow from measured constants, ωB97M-V's values with 12 outer waters were 2.5 powers of ten off on average (50% of their mean size), with a mean error of +1.8. The other methods' average misses were: PBE0-D3(BJ) 3.3, r²SCAN-D4 2.9, CCSD(T) 2.5 (on 131). Between like-charged cases that differ only in the ion or the ligand, the 2741 changes were off by 67% of their measured mean size, and 92% of the 1754 of a power of ten or more had the right sign. Within one oxidation state, the 2708 changes were off by 67% of their measured mean size, and 92% of the 1736 of a power of ten or more had the right sign. The check of ωB97M-V, whose marks were 2 powers of ten, 50% and 85%, was missed. For the 270 with a ligand that we class, like this one, as binding by one donor, the mean error was +0.3, with a standard deviation of 1.9. For the 23 with this ligand, the mean error was +1.3, with a standard deviation of 1.1. Too few have this case's charges or this ion to give an error for those.", "scatter": "Independent searches of one solute's outer waters scatter by about 6 kJ/mol, which here is a standard deviation of about 1.5 in the value.", "log₁₀ K of binding": {"ωB97M-V": 7.3, "PBE0-D3(BJ)": 8.6, "r²SCAN-D4": 8.3}, "agreement": "The 3 methods agree in sign, and span 1.3, or 18% of ωB97M-V's value. They share the structures and the model of the water, whose errors aren't in that spread."}, {"model": "with no outer waters", "equation": "[Ru(NH₃)₃(H₂O)₃]³⁺ + NH₃ ⇌ [Ru(NH₃)₄(H₂O)₂]³⁺ + H₂O", "known_error": "Against 553 binding constants that were measured, or follow from measured constants, ωB97M-V's values with no outer waters were 9.3 powers of ten off on average (185% of their mean size), with a mean error of +9.3. The other methods' average misses were: PBE0-D3(BJ) 10.0, r²SCAN-D4 10.1, LC-ωPBE-D3(BJ) 10.4, CCSD(T) 9.1 (on 188). Between like-charged cases that differ only in the ion or the ligand, the 2741 changes were off by 121% of their measured mean size, and 93% of the 1754 of a power of ten or more had the right sign. Within one oxidation state, the 2708 changes were off by 120% of their measured mean size, and 93% of the 1736 of a power of ten or more had the right sign. The check of ωB97M-V, whose marks were 2 powers of ten, 50% and 85%, was missed. For the 270 with a ligand that we class, like this one, as binding by one donor, the mean error was +6.9, with a standard deviation of 5.1. For the 23 with this ligand, the mean error was +3.0, with a standard deviation of 1.5. Too few have this case's charges or this ion to give an error for those.", "log₁₀ K of binding": {"ωB97M-V": 9.7, "PBE0-D3(BJ)": 10.8, "r²SCAN-D4": 10.4, "LC-ωPBE-D3(BJ)": 10.9}, "agreement": "The 4 methods agree in sign, and span 1.2, or 12% of ωB97M-V's value. They share the structures and the model of the water, whose errors aren't in that spread.", "in_another_continuum": {"ωB97M-V in C-PCM": 10.7}}], "free_energy's_parts_kJ_per_mol": {"ωB97M-V energy in a vacuum": -82.0, "ωB97M-V SMD solvation": 17.5, "B3LYP-D4 nuclear motion, with spin and symmetry": 9.3, "total with no outer waters": -55.2, "ωB97M-V change to the model with outer waters": 13.4, "total with 12 outer waters": -41.8}, "species": [{"species": "[Ru(NH₃)₃(H₂O)₃]³⁺", "spin": "doublet", "spins_tried": ["doublet"], "ωB97M-V_⟨S²⟩": 0.754, "coordination_number": 6, "shape": "octahedral", "opposite_each_other": ["H₂O and NH₃", "H₂O and NH₃", "H₂O and NH₃"], "bonds_to_the_centre": [{"donor": "NH₃", "B3LYP-D4_lengths_Å": [2.071, 2.074, 2.074], "ωB97M-V_bond_orders": [0.5, 0.49, 0.49]}, {"donor": "H₂O", "B3LYP-D4_lengths_Å": [2.08, 2.104, 2.116], "ωB97M-V_bond_orders": [0.33, 0.31, 0.3]}], "ωB97M-V_charges_e": {"Ru": 1.33, "NH₃, on average": 0.34, "H₂O, on average": 0.21}, "ωB97M-V_spin_on_the_centre": 0.99, "most_positive_proton": {"on": "O", "ωB97M-V_charge_e": 0.452, "B3LYP-D4_bond_length_Å": 0.974}, "ωB97M-V_levels_eV": {"highest filled": -10.303, "lowest empty": -1.591}, "ωB97M-V_dipole_D": 3.96, "ωB97M-V_SMD_solvation_energy_kJ_per_mol": -1880.4, "B3LYP-D4_zero_point_energy_kJ_per_mol": 515.1, "symmetry_number": 3, "searched": {"relaxations by the learned potential": 528, "constitutions ranked by DFT": 8, "forms that DFT began to relax": 14}, "its_clusters_with_outer_waters": [{"hydrogen_bonds_given_to_the_outer_waters": 12, "hydrogen_bonds_taken_from_them": 0, "ωB97M-V_charge_on_them_e": 0.7, "B3LYP-D4_bonds_to_the_centre_Å": {"NH₃": [2.083, 2.084, 2.09], "H₂O": [2.046, 2.074, 2.138]}, "ωB97M-V_chemical_potential_less_that_with_no_outer_waters_kJ_per_mol": -47.8}]}, {"species": "NH₃", "spin": "singlet", "most_positive_proton": {"on": "N", "ωB97M-V_charge_e": 0.304, "B3LYP-D4_bond_length_Å": 1.023}, "ωB97M-V_most_negative_donor's_charge_e": -0.91, "ωB97M-V_levels_eV": {"highest filled": -10.225, "lowest empty": 1.528}, "ωB97M-V_dipole_D": 2.06, "ωB97M-V_SMD_solvation_energy_kJ_per_mol": -13.8, "B3LYP-D4_zero_point_energy_kJ_per_mol": 88.7, "symmetry_number": 3, "searched": {"relaxations by the learned potential": 88, "constitutions ranked by DFT": 1, "forms that DFT began to relax": 1}, "its_clusters_with_outer_waters": [{"hydrogen_bonds_given_to_the_outer_waters": 0, "hydrogen_bonds_taken_from_them": 1, "ωB97M-V_charge_on_them_e": -0.11, "ωB97M-V_chemical_potential_less_that_with_no_outer_waters_kJ_per_mol": 13.4}, {"hydrogen_bonds_given_to_the_outer_waters": 0, "hydrogen_bonds_taken_from_them": 1, "ωB97M-V_charge_on_them_e": -0.12, "ωB97M-V_chemical_potential_less_that_with_no_outer_waters_kJ_per_mol": 7.4}, {"hydrogen_bonds_given_to_the_outer_waters": 1, "hydrogen_bonds_taken_from_them": 1, "ωB97M-V_charge_on_them_e": -0.1, "ωB97M-V_chemical_potential_less_that_with_no_outer_waters_kJ_per_mol": 12.0}]}, {"species": "[Ru(NH₃)₄(H₂O)₂]³⁺", "spin": "doublet", "spins_tried": ["doublet"], "ωB97M-V_⟨S²⟩": 0.753, "coordination_number": 6, "shape": "octahedral", "opposite_each_other": ["H₂O and NH₃", "H₂O and NH₃", "NH₃ and NH₃"], "bonds_to_the_centre": [{"donor": "NH₃", "B3LYP-D4_lengths_Å": [2.071, 2.072, 2.122, 2.125], "ωB97M-V_bond_orders": [0.49, 0.49, 0.4, 0.4]}, {"donor": "H₂O", "B3LYP-D4_lengths_Å": [2.078, 2.082], "ωB97M-V_bond_orders": [0.34, 0.33]}], "ωB97M-V_charges_e": {"Ru": 1.28, "NH₃, on average": 0.32, "H₂O, on average": 0.23}, "ωB97M-V_spin_on_the_centre": 0.98, "most_positive_proton": {"on": "O", "ωB97M-V_charge_e": 0.452, "B3LYP-D4_bond_length_Å": 0.973}, "ωB97M-V_levels_eV": {"highest filled": -10.234, "lowest empty": -1.481}, "ωB97M-V_dipole_D": 2.22, "ωB97M-V_SMD_solvation_energy_kJ_per_mol": -1845.9, "B3LYP-D4_zero_point_energy_kJ_per_mol": 549.4, "symmetry_number": 2, "searched": {"relaxations by the learned potential": 660, "constitutions ranked by DFT": 8, "forms that DFT began to relax": 16}, "B3LYP-D4_harmonic_wavenumbers_cm⁻¹": "44 60 87 102 112 128 161 169 185 209 215 226 237 242 263 332 363 437 441 446 466 492 506 705 714 737 755 779 782 785 806 828 850 1308 1316 1329 1338 1572 1575 1584 1586 1590 1593 1593 1598 1630 1637 3419 3423 3430 3432 3517 3519 3525 3528 3531 3532 3533 3533 3713 3716 3791 3793", "B3LYP-D4_atoms_Å": "Ru 0.000 0.000 0.000; N -1.300 -1.041 1.232; H -1.023 -1.012 2.220; H -2.235 -0.619 1.183; H -1.409 -2.030 0.981; N 1.552 -1.180 0.701; H 2.438 -0.850 0.301; H 1.663 -1.135 1.720; H 1.467 -2.172 0.453; N 0.366 1.407 1.546; H 1.181 1.996 1.348; H -0.423 2.047 1.690; H 0.545 0.968 2.455; N -0.358 -1.415 -1.544; H 0.349 -1.370 -2.285; H -1.263 -1.272 -2.003; H -0.358 -2.384 -1.208; O 1.354 1.023 -1.207; O -1.558 1.172 -0.719; H -2.333 0.757 -1.136; H 1.418 0.823 -2.157; H -1.876 1.947 -0.224; H 1.458 1.986 -1.108", "its_clusters_with_outer_waters": [{"hydrogen_bonds_given_to_the_outer_waters": 10, "hydrogen_bonds_taken_from_them": 0, "ωB97M-V_charge_on_them_e": 0.57, "B3LYP-D4_bonds_to_the_centre_Å": {"NH₃": [2.084, 2.085, 2.115, 2.129], "H₂O": [2.059, 2.061]}, "ωB97M-V_chemical_potential_less_that_with_no_outer_waters_kJ_per_mol": -32.6}], "the_first_cluster's_B3LYP-D4_atoms_Å": "Ru 0.000 0.000 0.000; N -1.117 -1.221 1.267; H -0.914 -1.106 2.270; H -2.115 -1.028 1.139; H -0.969 -2.214 1.033; N 1.602 -1.283 0.367; H 2.340 -1.135 -0.328; H 2.019 -1.149 1.298; H 1.307 -2.268 0.299; N 0.567 1.260 1.620; H 1.021 2.119 1.298; H -0.238 1.555 2.179; H 1.221 0.799 2.265; N -0.604 -1.214 -1.623; H -0.519 -0.726 -2.516; H -1.585 -1.498 -1.553; H -0.072 -2.082 -1.730; O 1.184 1.128 -1.251; O -1.655 1.190 -0.305; H -2.119 1.117 -1.185; H 1.076 1.050 -2.241; H -1.554 2.167 -0.117; H 1.294 2.099 -1.052; O -2.218 3.871 -2.688; H -2.027 3.995 -1.729; H -2.849 4.566 -2.930; O 0.457 3.880 -3.534; H 0.622 2.939 -3.765; H -0.508 3.925 -3.355; O 0.908 1.126 -3.900; H 0.113 0.651 -4.252; H 1.664 0.807 -4.416; O 1.246 3.769 -0.971; H 1.052 3.937 -1.937; H 2.037 4.282 -0.746; O -1.306 3.803 -0.072; H -0.339 3.931 -0.237; H -1.532 4.329 0.710; O 0.009 -3.837 0.294; H -0.030 -4.057 -0.666; H 0.138 -4.682 0.748; O -2.822 1.227 -2.715; H -2.714 2.209 -2.812; H -3.779 1.069 -2.690; O 2.177 -0.730 3.231; H 1.331 -0.913 3.701; H 2.849 -0.641 3.922; O -0.003 -4.239 -2.455; H -0.548 -3.773 -3.136; H 0.885 -4.300 -2.837; O -1.410 -0.145 -4.605; H -2.011 0.350 -3.990; H -1.705 0.082 -5.500; O -0.391 -1.092 4.187; H -0.613 -1.894 4.687; H -0.712 -0.360 4.737; O -1.524 -2.944 -4.363; H -1.509 -1.960 -4.415; H -2.462 -3.176 -4.287"}], "run_times": ["a search by a learned potential (OrbMol-v2, with a cheap continuum), with single points by B3LYP-D4 in C-PCM water in PySCF, 4 runs (3 to 22 atoms): 18 to 390 s each on 8 vCPUs (AMD EPYC, Intel Xeon).", "relaxation of the likeliest forms by B3LYP-D4 in C-PCM water, in PySCF, 4 runs (22 to 23 atoms): 1,188 to 1,947 s each on 8 vCPUs (AMD EPYC).", "a search by a learned potential (OrbMol-v2, with a cheap continuum), with single points and forces by B3LYP-D4 in C-PCM water in PySCF (22 atoms): 294 s on 8 vCPUs (AMD EPYC).", "relaxation of the likeliest forms by B3LYP-D4 in C-PCM water, in PySCF, 2 runs (3 to 4 atoms): 17 to 23 s each on 4 vCPUs (AMD EPYC).", "vibrations by B3LYP-D4 in C-PCM water, in PySCF, 2 runs (3 to 4 atoms): 5 to 7 s each on 4 vCPUs (AMD EPYC).", "def2-TZVPD single points in PySCF, in four functionals in SMD water, and in ωB97M-V also in C-PCM and a vacuum, 10 runs (3 to 23 atoms): 11 to 611 s each on 4 vCPUs (AMD EPYC, Intel Xeon).", "vibrations by B3LYP-D4 in C-PCM water, in PySCF, 2 runs (22 to 23 atoms): 468 to 566 s each on 16 vCPUs (AMD EPYC).", "a search of outer waters by a learned potential (OrbMol-v2, with a cheap continuum), 5 runs (40 to 59 atoms): 514 to 1,019 s each on 32 vCPUs (AMD EPYC).", "relaxation with outer waters by B3LYP-D4 in C-PCM water, in PySCF, 5 runs (40 to 59 atoms): 252 to 1,460 s each on 16 vCPUs (AMD EPYC, Intel Xeon).", "vibrations with outer waters by B3LYP-D4 in C-PCM water, in PySCF, 10 runs (40 to 59 atoms): 763 to 2,175 s each on 32 vCPUs (AMD EPYC, Intel Xeon).", "def2-TZVPD single points in PySCF, in three functionals in SMD water, 2 runs (58 to 59 atoms): 1,907 to 3,157 s each on 16 vCPUs (AMD EPYC).", "def2-TZVPD single points in PySCF, in three functionals in SMD water, 3 runs (40 atoms): 663 to 699 s each on 8 vCPUs (AMD EPYC).", "a search by a learned potential (OrbMol-v2, with a cheap continuum), with single points by B3LYP-D4 in C-PCM water in PySCF, 2 runs (23 atoms): 151 to 178 s each on 16 vCPUs (AMD EPYC).", "a search by a learned potential (OrbMol-v2, with a cheap continuum), with single points and forces by B3LYP-D4 in C-PCM water in PySCF (23 atoms): 210 s on 16 vCPUs (AMD EPYC)."]}